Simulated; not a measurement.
{"formula": "Rh4Sb3As", "space_group": "Pm", "property": "orbital make-up of the electronic states", "method": {"name": "r²SCAN, with Löwdin's projections of the states", "program": "our DFT code", "known_error": "In our tests on 61 crystals, our DFT code and VASP agreed within 0.05 eV on a centre and 1 point on a share nine times in ten, but another choice of orbitals often changes a share by 10 to 60% of itself, and typically moves a centre by 0.1 eV, or by 0.3 for an early metal's d and 0.7 for a metal's p."}, "notes": ["Our DFT code projects the states on free atoms' orbitals, made orthogonal by Löwdin's method, and our own script averages over energy, so counts and shares are approximate.", "A shell's centre is the mean energy of the middle 80% of its filled states, over all its element's atoms, and its marks are the means around their 10% and 90% points. Its count includes its share of the bonds, so a formally empty shell has one too.", "Energies are from the Fermi level, and states are counted down to −12 eV, or −17 for Sb 5s, Sb 5p, As 4s and As 4p. A shell may have gaps between its marks, so its centre is a mean and needn't be a level. Weight in a distant band can pull a mark far out, and the centre too.", "Densities of states are of both spins, and are converged to about 5%, except beside narrow peaks and in dips. Those at the Fermi level are averaged over about 0.1 eV, so beside a steep edge they take in its tail.", "The rest of the states lies in shells that aren't named, such as most elements' outer s, or in no orbital, as between the atoms. Most metals' empty p shells aren't projected on, so their neighbours' counts and shares take in part of that weight.", "These states are calculated without spin–orbit coupling, which would split Sb 5p."], "structure": {"cell": {"a": 5.928, "b": 3.809, "c": 6.346, "beta": 90.3}, "sites": [["Rh", "1a", 0, 0, 0], ["Rh", "1a", 0.4801, 0, 0.0979], ["Rh", "1b", 0.0003, 0.5, 0.5956], ["Rh", "1b", 0.4896, 0.5, 0.4739], ["Sb", "1a", 0.3004, 0, 0.7017], ["Sb", "1a", 0.7996, 0, 0.3786], ["Sb", "1b", 0.6977, 0.5, 0.8864], ["As", "1b", 0.1968, 0.5, 0.2038]], "relaxed_in": "r²SCAN", "starting_structure": "a calculated one from the Open Quantum Materials Database"}, "values": {"filled_shells": {"Rh 4d": {"electrons_per_atom": 8.4, "centre_eV": -3.07, "lower_mark_eV": -5.3, "upper_mark_eV": -1.3}, "Sb 5s": {"electrons_per_atom": 1.6, "centre_eV": -10.47, "lower_mark_eV": -12.1, "upper_mark_eV": -5.6}, "Sb 5p": {"electrons_per_atom": 3.1, "centre_eV": -4.49, "lower_mark_eV": -7.0, "upper_mark_eV": -1.6}, "As 4s": {"electrons_per_atom": 1.7, "centre_eV": -11.99, "lower_mark_eV": -13.1, "upper_mark_eV": -6.4}, "As 4p": {"electrons_per_atom": 3.4, "centre_eV": -4.57, "lower_mark_eV": -6.6, "upper_mark_eV": -1.6}}, "states_at_the_fermi_level_per_eV_per_atom": 0.4, "mean_states_per_eV_per_atom_in_ranges_from_the_fermi_level": {"−1.5 to 0 eV": 0.48, "−0.3 to 0 eV": 0.37, "0 to 0.3 eV": 0.42, "0 to 1.5 eV": 0.49}, "shares_at_the_fermi_level_percent": {"Rh 4d": 62, "Sb 5p": 19, "As 4p": 7, "Sb 5s": 6, "As 4s": 3, "the rest": 4}, "states_at_the_fermi_level_per_eV_per_atom_of_its_element": {"Rh 4d": 0.5, "Sb 5s": 0.062, "Sb 5p": 0.2, "As 4s": 0.086, "As 4p": 0.22}}, "ground_state": {"method": "r²SCAN", "program": "our DFT code", "energy_above_hull_meV_per_atom": 27, "magnetic_order": "none"}, "notes_on_the_results": {"notes": ["Within 1.5 eV of the Fermi level the density of states, per eV and atom and averaged over about 0.1 eV, is highest (1.21) at the lower end of that range. Within 1.5 eV of the Fermi level it is lowest (0.19) at −0.70 eV."]}, "run_times": {"this_property": ["Our DFT code, r²SCAN single point with density of states (8 atoms, 324 k-points, 2,057-point k-mesh for the density of states): 60 s on 16 vCPUs (AMD EPYC)."]}}